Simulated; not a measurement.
{"formula": "Na2MnSiO4", "space_group": "Pc", "property": "electronic permittivity and Born charges", "method": {"name": "HSE06 perturbation theory, with the ions held, on the structure from r²SCAN+U (U = 1.7 eV on Mn), in its magnetic order", "program": "dft", "known_error": "In our tests of HSE06 on 15 magnetic insulators, beside four in which it gave no value or didn't finish, the electronic permittivity was typically 6% from the measured one, and no crystal's mean error was much over 10%, except in two compounds of Eu, whose values were 20 and 51% too high."}, "notes": ["The indices and the reflectance, at normal incidence, hold well below the gap and above the vibrations, and the polarisability is by Clausius and Mossotti's relation. A single permittivity is a mean over directions, and the single index and the reflectance follow from the mean electronic permittivity. The principal indices are listed lowest first, and the birefringence is their spread.", "Tensors have x along a and y in the plane of a and b, and a Born tensor is that of the atom at its site's listed position, with a row for each direction of the field. An element's sites are numbered in the structure's order.", "The structure's stability wasn't tested in HSE06.", "The remaining notes are on the crystal's structure and ground state.", "In our tests on oxides of divalent Mn or Ni, the gap in r²SCAN with a U was mostly too narrow, by up to 1.8 eV.", "r²SCAN+U can choose the wrong magnetic order, or give one to a crystal that really has none."], "structure": {"cell": {"a": 5.327, "b": 5.636, "c": 8.753, "beta": 127.24}, "sites": [["Na", "2a", 0, 0.1642, 0], ["Na", "2a", 0.2517, 0.3187, 0.7554], ["Mn", "2a", 0.7369, 0.3181, 0.2472], ["Si", "2a", 0.4858, 0.1843, 0.5016], ["O", "2a", 0.1601, 0.2036, 0.4811], ["O", "2a", 0.4206, 0.2959, 0.3075], ["O", "2a", 0.5884, 0.0953, 0.0224], ["O", "2a", 0.7641, 0.3312, 0.6946]], "relaxed_in": "r²SCAN+U (U = 1.7 eV on Mn)", "starting_structure": "a calculated one from the Open Quantum Materials Database"}, "values": {"electronic_permittivity": 2.57, "refractive_index": 1.6, "principal_refractive_indices": [1.591, 1.608, 1.612], "birefringence": 0.021, "reflectance_below_the_gap": 0.054, "electronic_polarisability_Å3_per_formula_unit": 8.59, "electronic_permittivity_tensor": [[2.59, 0, 0.01], [0, 2.6, 0], [0.01, 0, 2.53]], "born_charges_e": [{"site": "Na1", "mean": 1.08, "tensor": [[1.1, -0.01, 0.01], [-0.01, 1.04, -0.02], [0, 0.02, 1.11]]}, {"site": "Na2", "mean": 1.04, "tensor": [[1.06, 0.01, -0.01], [0.01, 1.03, -0.01], [0, 0.02, 1.04]]}, {"site": "Mn", "mean": 2.0, "tensor": [[2.03, -0.07, 0.14], [0.01, 2.1, 0.09], [-0.1, -0.13, 1.87]]}, {"site": "Si", "mean": 2.92, "tensor": [[2.91, 0.13, -0.27], [-0.07, 3.0, 0.28], [0.29, -0.22, 2.86]]}, {"site": "O1", "mean": -1.76, "tensor": [[-2.35, 0.13, -0.35], [0.14, -1.29, 0.07], [-0.46, 0.2, -1.63]]}, {"site": "O2", "mean": -1.77, "tensor": [[-2.08, -0.22, 0.54], [-0.15, -1.37, 0.19], [0.47, 0.32, -1.85]]}, {"site": "O3", "mean": -1.77, "tensor": [[-1.33, -0.12, 0.08], [-0.15, -2.4, -0.36], [0.01, -0.49, -1.58]]}, {"site": "O4", "mean": -1.76, "tensor": [[-1.34, -0.05, -0.14], [-0.01, -2.12, -0.56], [-0.2, -0.51, -1.83]]}]}, "ground_state": {"method": "r²SCAN+U", "program": "dft", "energy_above_hull_meV_per_atom": 0, "magnetic_order": "antiferromagnetic"}, "run_times": {"this_property": ["HSE06 single point (32 atoms, 8 k-points, spin-polarised): 1.9 min on 16 vCPUs (Intel Xeon).", "HSE06 DFPT permittivity and Born charges with their ground state (32 atoms, 8 k-points, further k-points of its own for the field's response, spin-polarised): 7.2 min on 32 vCPUs (Intel Xeon).", "Together these used 4.3 vCPU-hours."]}}